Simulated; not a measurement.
{"formula": "Li2OsBr6", "space_group": "P-31m", "property": "magnetic ground state among collinear orders", "method": {"name": "r²SCAN+rVV10", "program": "dft", "known_error": "On insulators without a U in our tests, it told rightly whether a magnet has a net moment or is an antiferromagnet in 124 of 135, missed measured ordered moments by 0.4 μB on average, and gave an order to 9 of 22 that really have none. Its competing phases and elements may have used any of our builds. Put on one zero, their energies agreed within 0.13 meV per atom in nine of ten, but about one magnetic run in fifty ended in another state."}, "notes": ["The moments are spins alone, and a site's is that within a sphere whose radius is about 0.4 of its atom's shortest bond. That holds only a third to three quarters of a 4d or 5d ion's spin.", "The values with spin–orbit coupling rest on a further run, with no atom moved and the spins started along c. All the others leave it out.", "Without a U, the gap in r²SCAN+rVV10 of a compound with moments on an open d shell can be several times too narrow.", "The magnetic orders were compared without spin–orbit coupling, which is strong on Os, and can change which is lowest."], "caution": "Some of these results are doubtful; see the notes after them.", "values": {"magnetic_order": "antiferromagnetic", "kind_of_order_is_decided_in_this_method": true, "net_moment_μB_per_formula_unit": 0.0, "site_moments_μB": {"Os": [1.25, -1.25], "Br": [0.05, -0.05, 0.02, -0.02]}, "with_spin_orbit": {"sizes_of_spin_moments_μB": {"Os": 1.12}}, "without_it_on_the_same_k_points": {"sizes_of_spin_moments_μB": {"Os": 1.25}}, "list_of_orders_from_another_structure_or_filling": [{"order": "the ground state's order (spins opposed in all of the Os–Os pairs at 6.20 Å and 2/3 at 6.50 Å)", "energy_meV_per_magnetic_atom": -35}, {"order": "spins opposed in half of the Os–Os pairs at 6.20 Å and 2/3 at 6.50 Å", "energy_meV_per_magnetic_atom": -31}, {"order": "spins opposed in none of the Os–Os pairs at 6.20 Å and 2/3 at 6.50 Å", "energy_meV_per_magnetic_atom": -28}, {"order": "parallel spins", "energy_meV_per_magnetic_atom": 0}]}, "structure": {"cell": {"a": 6.517, "c": 6.153}, "sites": [["Li", "2c", "1/3", "2/3", 0], ["Os", "1a", 0, 0, 0], ["Br", "6k", 0.312, 0, 0.2359]], "relaxed_in": "r²SCAN+rVV10", "starting_structure": "a calculated one, made by putting other elements into a structure from the Materials Project or the Crystallography Open Database and relaxing it with the learned potential PET-OMat"}, "ground_state": {"method": "r²SCAN+rVV10", "program": "dft", "energy_above_hull_meV_per_atom": 3}, "notes_on_the_results": {"notes": ["By their coarse meshes of k-points, the list's energies can be several meV off.", "Spins are opposed in all of the Os–Os pairs at 6.15 Å and in 2/3 at 6.52 Å. The spins form alternating (101) layers, 4.2 Å apart. With its spins parallel, the net moment is 2.00 μB per formula unit, which counts the spin outside the spheres too.", "This is the lowest state found from 12 collinear starts. The list's distances and energies, per Os, are from rougher runs with fewer k-points, on the structure to which parallel spins first relaxed. With the two compared states relaxed and with the full k-points, this state lies 4.9 meV per Os below parallel spins. The list leaves out further states, from +11.9 up. In the list, the state at 0 is a metal.", "The starting structure's symmetry leaves electrons in a partly filled degenerate level, which this order's lower symmetry splits. Parallel spins weren't found with the same distortion, so the small difference between the two may hold more than a coupling of the spins.", "In its magnetic order, a distortion strains the crystal by up to 0.5% and shifts atoms by up to 0.01 Å, which is averaged out in the structure that is given.", "The list is from before parallel spins gained 35 meV per Os, so its differences hold much of that gain, and aren't couplings of the spins.", "By the formula's charges, its Os has four 5d electrons, and in an octahedron spin–orbit coupling usually leaves such an ion with no moment (J = 0). So the real crystal may well have no moments on Os, and no order of them. In our tests K₂OsBr₆ and Ba₂YIrO₆ kept their moments even with the coupling, though both are really non-magnetic (Warzanowski et al., doi:10.1103/PhysRevB.108.125120, 2023; and Hammerath et al., arXiv:1707.06027, 2017)."]}}